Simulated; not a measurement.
{"formula": "BN", "space_group": "P6_3/mmc", "property": "point defect", "of": {"defect": "Co on B's site"}, "method": {"name": "r²SCAN+rVV10 supercell at one k-point, searched from several starting structures in PBEsol, corrected for its size, and set against HSE06's band edges, with the energies of the states that are stable or nearly so from a larger supercell of 200 atoms", "program": "VASP 6.6.1, with our DFT code for the band edges and the permittivity, and pydefect 0.10.1 for the correction", "known_error": "Twenty-nine levels of Ti to Cu, nearly all in tetrahedral semiconductors, were 0.2 eV from measured ones on average, but both in gaps of over 3.5 eV were 0.8 too high; formation energies were 0.5 eV off for Schottky and Frenkel pairs, nearly all in halides, and a like calculation of neutral oxygen vacancies was 0.8 eV off; those tests had no larger supercell. This method failed a later check on 3d metals on a host atom's site, though it would have passed without the cases in Ge. It missed 8 of 35 measured levels, and we allowed at most a fifth. With each missed one put at a band edge, it was off by 19% of the gap on average, and a guess of mid-gap by 23%. That leaves out 10 more, which it hadn't been run for. Of the 19 in hosts other than Ge it missed 1, and was off by 10%, against that guess's 24%."}, "notes": ["Charges from +2 to −4 were calculated, in a supercell of 96 atoms whose images lie 9.9 Å apart. There, at one mean-value k-point, away from Γ, VASP relaxed 35 defect structures with PBEsol, and then, with r²SCAN+rVV10, the best at each charge that the defect held. A relaxation stops, often at its first step in the second functional, once it is predicted to gain under 4 meV more in the first or 8 meV in the second, and that gain is counted. One that runs out of steps may have up to 50 meV left. The size correction (after Kumagai and Oba) uses a static permittivity of 3.2 to 6.3 by axis.", "The remaining notes are on the crystal's structure and ground state.", "The gap in r²SCAN+rVV10 is typically 20 to 30% too narrow, by our tests."], "caution": "Some of these results are doubtful; see the notes after them.", "values": {"host_band_gap_eV": 5.52, "stable_charges": [1, 0, -1, -2], "transition_levels": [{"charges": "+1/0", "above_valence_band_eV": 1.52, "below_conduction_band_eV": 4.0}, {"charges": "0/-1", "above_valence_band_eV": 3.0, "below_conduction_band_eV": 2.52}, {"charges": "-1/-2", "above_valence_band_eV": 5.33, "below_conduction_band_eV": 0.19}], "formation_energy_with_fermi_level_at_valence_band_top_eV": {"+2": 3.65, "+1": 3.26, "0": 4.78, "-1": 7.78, "-2": 13.1, "-3": 19.52}, "formation_energy_with_fermi_level_in_mid_gap_eV": 4.78, "growth_for_these_energies": {"favours_the_defect": "most", "chemical_potentials_from_elements_at_0_K_eV": {"Co": 0.0, "B": -1.79}, "in_equilibrium_with": ["elemental Co", "N₂ gas at 1000 K and 1 bar"]}, "unpaired_electrons": {"+1": 1, "0": null, "-1": 3, "-2": 2}, "capture_of_a_carrier": {"charge_before": 1, "captures": "electron", "zero_phonon_line_eV": 4.0, "relaxation_energy_eV": 0.41, "mean_phonon_energy_meV": 113, "huang_rhys_factor": 3.7, "classical_barrier_to_nonradiative_capture_eV": 7.76, "emission_peak_if_radiative_eV": 3.58, "emission_width_at_300_K_eV": 0.52}}, "structure": {"cell": {"a": 2.501, "c": 6.526}, "sites": [["B", "2c", "1/3", "2/3", 0.25], ["N", "2d", "1/3", "2/3", 0.75]], "relaxed_in": "r²SCAN+rVV10", "starting_structure": "a measured one from the Crystallography Open Database"}, "ground_state": {"method": "r²SCAN+rVV10", "program": "our DFT code", "energy_above_hull_meV_per_atom": 0, "magnetic_order": "none"}, "notes_on_the_results": {"notes": ["Aligned by the mean electrostatic potential, HSE06's valence-band top lies 0.54 eV below r²SCAN+rVV10's, and its conduction-band bottom 0.23 eV above r²SCAN+rVV10's, whose gap is 4.76 eV with the supercell's settings. Unless it is said below, a deep level stays put while those edges move, so its depth changes by that edge's shift.", "With r²SCAN+rVV10, VASP also relaxed the states that are stable or nearly so in a larger supercell, of 200 atoms whose images lie 12.5 Å apart, and corrected them likewise. That changed their energies by −0.01 eV at +1, −0.04 eV at 0, +0.05 eV at −1 and +0.04 eV at −2. The results include those changes, while the structures, the relaxation that follows a capture and any other state's energy are the first cell's. Counting from the valence-band top, the first cell alone gave (+1/0) at 1.55 eV; (0/−1) at 2.91 eV; (−1/−2) at 5.34 eV.", "At a charge of 0, it has 3 N at 1.78 Å, where B had 3 N at 1.44 Å, and lies 1.0 Å off the site. At a charge of −1, with three unpaired electrons and 86% of the atoms' spin on one Co, it has 4 N at 1.86 to 2.10 Å, where B had 3 N at 1.44 Å, and lies 1.3 Å off the site. At a charge of +1, with one unpaired electron and 82% of the atoms' spin on one Co, it has 4 N at 1.76 to 2.10 Å, where B had 3 N at 1.44 Å, and lies 1.0 Å off the site. At a charge of −2, with two unpaired electrons and 87% of the atoms' spin on one Co, it has 4 N at 1.93 to 2.00 Å and 3 B at 2.27 to 2.34 Å, where B had 3 N at 1.44 Å, and lies 1.5 Å off the site.", "At a charge of +1 the defect can capture an electron from the conduction-band bottom, which frees 4.00 eV. The atoms then move, by 1.2 amu^½ Å in mass-weighted distance, and give 0.41 eV to phonons, so the emission peaks at 3.58 eV. Of that relaxation, 0.13 eV is the correction for the cell's size, mostly for the ions' polarisation beyond it. The motion and its forces are only those within the cell. By the forces that set off that motion, the phonons' mean energy is 113 meV, and so the Huang–Rhys factor is 3.7. That makes the band 0.51 eV wide at half its height in the cold, and 0.52 eV at 300 K. The two states' parabolas cross 7.8 eV up, which is the classical barrier to capture without light. Any error in HSE06's gap passes into these energies. Stiff modes rule the phonons' mean energy, so the Huang–Rhys factor is a lower bound. This isn't the light of a transition within Co's own d or f shells, which wasn't calculated. In our tests in GaN, this method's emission peaks were 0.15 to 0.9 eV too low.", "At a charge of −1, −3 and −4 at least one starting structure didn't settle, or rearranged the whole cell, and is left out. Where Co has a partly filled d or f shell, its levels are less sure, since r²SCAN misplaces such a shell. The spin isn't settled, since in the first supercell, with two unpaired electrons the charge of 0 lies only about 0.01 eV higher than with none. That near the conduction-band bottom, and at so high a charge, (−1/−2) may not lie in the gap at all, given the error of the correction for the cell's size.", "With the Fermi level at the valence-band top, the formation energy is 27.02 eV at a charge of −4. By these runs that charge is never stable, and in a larger cell the defect may not keep it.", "N₂ is taken as no richer than at 1000 K and 1 bar, and all else is at 0 K. The supercell's shape and volume were held, and the strain around this Co reaches its images, so the formation energies may be too high or too low.", "At a charge of −3, where it isn't stable, the last carriers may be the band's own, which only so small a cell holds near the defect. The size correction reaches 3.1 eV in the first supercell, so the energy at a charge of +2 and −3 is less sure. The level (−1/−2) lies inside r²SCAN's own conduction band, and would leave the gap if it moved with that edge to HSE06's. An electron that might trap itself beside it wasn't sought. Only the nearest neighbours are listed, so longer bonds may be left out. HSE06 often makes so wide a gap too narrow, by a few tenths of an eV or, in the widest, by over 2 eV, so levels may lie further from one edge or both than is given, and one just inside the true gap may be missed. The edges' error also passes into the formation energies of charged states, and of those with a shallow or localised carrier.", "The functionals r²SCAN+rVV10 and HSE06 agree that this defect can turn positive (a donor level) or negative (an acceptor level), and that it is stable at a charge of +1, 0, −1 and −2. A level counts here however deep it is, and needn't dope the crystal. The defect has no settled list of charges in DD-RSH-CAM. Of the levels that can be compared, (+1/0) differs most: r²SCAN+rVV10 and HSE06 put it 28% and 21% of the way up their gaps, and differ by 7% of the gap. Levels that aren't settled in DD-RSH-CAM are left out of this comparison, and the functionals may differ more on those. These results aren't independent: each hybrid starts from r²SCAN+rVV10's structures and spins and tries no other charge, and r²SCAN+rVV10 takes HSE06's band edges.", "Across a series of dopants on B's site in this crystal, r²SCAN+rVV10, HSE06 and DD-RSH-CAM mostly agree on the trend of the levels that all three give as values. Among 12 dopants, 66 pairs of those levels have the same charges and lie at least 5% of the gap apart in some functional, and all three put 54 of these pairs in the same order. That leaves out any level that one of them doesn't settle, on which they may agree less. On whether a dopant can turn positive, negative, both or neither anywhere in the gap, they agree for 9 of the 9 whose stable charges all three give."]}, "run_times": {"this_property": ["Our DFT code, r²SCAN single point, 2 runs (4 atoms): 3 s (324 k-points) and 7 s (1,350 k-points) on 4 vCPUs.", "Our DFT code, r²SCAN single point with band energies, 4 runs (4 atoms): from 2 s (720 k-points, bands at 4 k-points) to 4 s (324 k-points, bands at 140 k-points) on 4 vCPUs, summing to 12 s.", "Our DFT code, HSE06 single point with band energies (4 atoms, 192 k-points, bands at 6 k-points): 12 s on 16 vCPUs (AMD EPYC).", "Our DFT code, r²SCAN DFPT Γ-point phonons, permittivity and Born charges with their ground state (4 atoms, 324 k-points, further k-points of its own for the field's response): 8 s on 4 vCPUs (Intel Xeon 6975P-C).", "pydefect, finite-size charge corrections, 45 runs: 2 to 3 s each on 4 vCPUs (AMD EPYC), summing to 1.7 min.", "Its runs, timed or not, include those on the perfect crystal, and any on an element, but not those behind its hull of competing phases."]}}